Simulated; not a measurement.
{"formula": "Ba2MgAsP", "space_group": "Cmc2_1", "property": "band gap", "method": {"name": "HSE06, without phonons or spin–orbit coupling, but for the values that name the coupling", "program": "dft", "known_error": "In our tests on 150 semiconductors to which it gave 1 to 4 eV, HSE06 missed the measured gap by 0.3 eV on average, and was up to about 1 eV too narrow in ionic ones."}, "notes": ["Coordinates of k are in the reciprocal axes of the conventional cell."], "structure": {"cell": {"a": 4.509, "b": 17.039, "c": 8.137}, "sites": [["Ba", "4a", 0, 0.0446, 0], ["Ba", "4a", 0, 0.2064, 0.3359], ["Mg", "4a", 0, 0.4058, 0.1432], ["As", "4a", 0, 0.4427, 0.8047], ["P", "4a", 0, 0.1666, 0.7128]], "relaxed_in": "r²SCAN+rVV10", "starting_structure": "a calculated one from the Open Quantum Materials Database"}, "values": {"band_gap_eV": 1.41, "gap_type": "indirect", "valence_top_at": "Γ", "conduction_bottom_at": "zone-boundary point k = (0, 1, 0)", "least_direct_gap_eV": 1.6, "least_direct_gap_at": "Γ", "band_gap_with_spin_orbit_eV": 1.39}, "ground_state": {"method": "r²SCAN+rVV10", "program": "dft", "energy_above_hull_meV_per_atom": 1, "band_gap_eV": 1.09, "magnetic_order": "none"}, "notes_on_the_results": {"notes": ["The gap with spin–orbit coupling is HSE06's, less the 0.02 eV that the coupling takes from the gap in r²SCAN on this structure."]}, "run_times": {"this_property": ["HSE06 single point with band energies (10 atoms, 48 k-points, bands at 1 k-point): 31 s on 16 vCPUs (AMD EPYC).", "r²SCAN single point, 2 runs (10 atoms): 10 s (45 k-points) and 25 s (144 k-points) on 4 vCPUs (AMD EPYC).", "r²SCAN single point with band energies, 2 runs (10 atoms, 45 k-points): 18 s (bands at 17 k-points) and 28 s (bands at 62 k-points) on 4 vCPUs (AMD EPYC).", "r²SCAN+SOC single point with band energies (10 atoms, 45 k-points, with a search for the band edges over many further k-points): 41 s on 16 vCPUs (AMD EPYC).", "Together these used 25 vCPU-minutes.", "Of these, the runs added for a study of the band edges with spin–orbit coupling (methods run: r²SCAN, r²SCAN+SOC) used 16 vCPU-minutes.", "A calculation may also rest on runs that weren't added for it."]}}